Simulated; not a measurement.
{"formula": "V5B2As", "space_group": "I4/mcm", "property": "relaxed structure and formation energy", "method": {"name": "r²SCAN", "program": "dft", "known_error": "On alloys and other crystals with few anions or none in our tests, it missed measured formation enthalpies by 0.05 eV per atom and volumes by 1.5% on average. Its competing phases and elements may have used any of our builds. Put on one zero, their energies agreed within 0.13 meV per atom in nine of ten, but about one magnetic run in fifty ended in another state."}, "notes": ["A learned potential took the relaxation's first steps, and DFT finished it. No distortion of lower symmetry was looked for, except any that an order of spins or orbitals brings, so the crystal may be unstable against one.", "The hull is built from a list of measured and predicted phases of these elements, in the same method. Most of those were relaxed by a learned potential and then loosely by DFT, which in a few left the potential's cell as it was.", "In our tests the cohesive energies of 22 transition metals missed by 0.4 eV per atom on average, and a compound carries its elements' errors in proportion.", "The states at the Fermi level are averaged over about 0.1 eV.", "A label such as V1 counts that element's sites, in the structure's order.", "Our list of phases has no other structure of this formula, so none was compared."], "values": {"formation_energy_eV_per_atom": -0.777, "energy_above_hull_meV_per_atom": 0, "cohesive_energy_eV_per_atom": 5.6, "band_gap_eV": 0.0, "states_at_fermi_level_per_eV_per_atom": 0.33, "unenhanced_sommerfeld_coefficient_mJ_per_K2_per_mol_of_atoms": 0.77, "density_g_per_cm3": 6.51, "volume_Å3_per_atom": 11.21, "magnetic_order": "none", "dimensions_of_bonding": 3, "is_polar": false, "nearest_neighbours_Å": {"B–B": 1.89, "V–B": 2.22, "V–As": 2.47}, "neighbours": {"V1": "4 B at 2.32 Å, 8 V at 2.60 Å and 2 As at 2.69 Å [VB₄As₂ octahedron]", "V2": "3 B (2 at 2.22 and 1 at 2.29 Å), 2 As at 2.47 Å and 11 V at 2.60 to 3.12 Å", "B": "1 B at 1.89 Å and 8 V (4 at 2.22, 2 at 2.29 and 2 at 2.32 Å)", "As": "10 V (8 at 2.47 and 2 at 2.69 Å)"}, "lowest_mixture_of_other_formulas": [{"formula": "V3As", "space_group": "Pm-3n", "share_of_atoms": 0.5, "formation_energy_eV_per_atom": -0.527, "structure_is_from": "the Materials Project"}, {"formula": "VB", "space_group": "Cmcm", "share_of_atoms": 0.5, "formation_energy_eV_per_atom": -0.917, "structure_is_from": "the Materials Project"}], "energy_above_that_mixture_meV_per_atom": -55}, "structure": {"cell": {"a": 5.774, "c": 10.757}, "sites": [["V", "4c", 0, 0, 0], ["V", "16l", 0.1677, 0.6677, 0.1362], ["B", "8h", 0.384, 0.884, 0], ["As", "4a", 0, 0, 0.25]], "relaxed_in": "r²SCAN", "before_relaxation": {"source": "a calculated one from the Alexandria database", "space_group": "I4/mcm", "cell": {"a": 5.8, "c": 10.812}, "sites": [["V", "4c", 0, 0, 0], ["V", "16l", 0.1676, 0.6676, 0.136], ["B", "8h", 0.3841, 0.8841, 0], ["As", "4a", 0, 0, 0.25]]}}, "notes_on_the_results": {"notes": ["The formation energy is relative to bcc V, α-rhombohedral B and black As (not its usual form).", "The relaxed crystal is itself among the listed phases, one from Alexandria.", "No lower state came from starting with parallel or opposed spins."]}, "run_times": {"relaxation_and_ground_state": ["The learned potential PET-OMat, first guess at the structure, which DFT may not use (16 atoms): 10 s on 4 vCPUs (AMD EPYC).", "r²SCAN single point, 6 runs (16 atoms): from 8 s (200 k-points, light settings) to 29 s (600 k-points) on 4 vCPUs (AMD EPYC), summing to 1.8 min.", "r²SCAN single point, 5 runs (spin-polarised, light settings): from 11 s to 22 s (both of those: 16 atoms, 200 k-points) on 16 vCPUs (AMD EPYC), summing to 73 s.", "r²SCAN relaxation (16 atoms, 200 k-points, 6 steps): 11 s on 16 vCPUs (AMD EPYC).", "r²SCAN single point with band energies (16 atoms, 245 k-points, bands at 114 k-points): 11 s on 16 vCPUs (AMD EPYC).", "Together these used 33 vCPU-minutes."]}}